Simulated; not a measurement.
{"formula": "Na5PuO6", "space_group": "C2/m", "property": "band gap", "method": {"name": "HSE06, without phonons or spin–orbit coupling", "program": "dft", "known_error": "We have no test on such magnets, and in our tests on four magnetic dioxides of actinides HSE06 missed the measured gap by 0.3 eV on average."}, "notes": ["The least direct gap is taken within one spin.", "HSE06's band edges were sought on its k-mesh, at points where the ground state's bands lie at or near their edges, and where its own levels pointed to a narrower gap. So a place that symmetry doesn't fix is usually taken from those bands, and is only rough.", "Spin–orbit coupling, which is left out, splits a partly filled f shell, and may change this gap markedly.", "Coordinates of k are in the reciprocal axes of the conventional cell.", "The remaining notes are on the crystal's structure and ground state.", "A partly filled 5f shell has several states in r²SCAN, and a calculation can end in one that is up to 0.1 eV per atom above the lowest, with another gap and another ranking of the magnetic orders.", "r²SCAN puts the filled 5f levels of plutonium too high and the empty ones too low, so the real gap may be much wider than r²SCAN's, as it was by 1.5 to 2 eV in our tests of three dioxides.", "r²SCAN can choose the wrong magnetic order, or give one to a crystal that really has none."], "caution": "The crystal's structure or ground state is in some doubt; see the notes after the results.", "values": {"band_gap_eV": 3.39, "gap_type": "between opposite spins", "valence_top_at": "near k = (0.36, 0, −0.48)", "conduction_bottom_at": "zone-boundary point k = (0, 0, 0.5)", "least_direct_gap_eV": 3.47, "least_direct_gap_at": "Γ", "band_gap_with_spin_orbit_eV": null}, "structure": {"cell": {"a": 5.769, "b": 9.918, "c": 5.698, "beta": 110.42}, "sites": [["Na", "2a", 0, 0, 0], ["Na", "4g", 0, 0.3249, 0], ["Na", "4h", 0, 0.1669, 0.5], ["Pu", "2d", 0, 0.5, 0.5], ["O", "4i", 0.2898, 0, 0.7108], ["O", "8j", 0.218, 0.3556, 0.7234]], "relaxed_in": "r²SCAN", "starting_structure": "a calculated one from the Open Quantum Materials Database"}, "ground_state": {"method": "r²SCAN", "program": "dft", "energy_above_hull_meV_per_atom": 0, "band_gap_eV": 2.16, "band_gap_with_spin_orbit_eV": 1.76, "magnetic_order": "ferromagnetic", "kind_of_order_is_decided_in_this_method": false}, "notes_on_the_results": {"notes": ["The valence top is in the minority spin, and the conduction bottom in the other.", "HSE06 with spin–orbit coupling isn't set up here for magnets. The change that the coupling makes in r²SCAN would leave a gap of 2.99 eV, but what it does to this partly filled shell there needn't hold in HSE06.", "The remaining notes are on the crystal's structure and ground state.", "The ground state's moments on plutonium are the spins alone, without the orbital moments that spin–orbit coupling brings. The real moments on plutonium, and their order, may be quite different, or they may vanish.", "The magnetic order is undecided, since the lowest states are too close to rank with confidence.", "The gap depends on the order: in r²SCAN and on the same k-points, another state, with opposed spins and no net moment, has a gap that is 0.07 eV wider."]}, "run_times": {"this_property": ["HSE06 single point with band energies, 2 runs (12 atoms, 60 k-points, bands at 6 k-points, spin-polarised): 2.0 to 2.6 min each on 16 vCPUs.", "PBEsol+U single point, 2 runs (12 atoms, 3×3×3 k-mesh, spin-polarised): 4 s each on 4 vCPUs (AMD EPYC).", "PBEsol+U search for the lowest filling of the orbitals (12 atoms, 3×3×3 k-mesh, spin-polarised, light settings): 23 s on 4 vCPUs (AMD EPYC).", "Together these used 75 vCPU-minutes."]}}